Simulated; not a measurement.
{"formula": "BaSr2Al2As4", "space_group": "C2/m", "property": "band gap", "method": {"name": "HSE06, without phonons or spin–orbit coupling, but for the values that name the coupling", "program": "dft", "known_error": "In our tests on 27 semiconductors to which it gave under 1 eV, HSE06 missed the measured gap by 0.2 eV on average."}, "notes": ["HSE06's band edges were sought on its k-mesh, at points where the ground state's bands lie at or near their edges, and where its own levels pointed to a narrower gap. So a place that symmetry doesn't fix is usually taken from those bands, and is only rough.", "Coordinates of k are in the reciprocal axes of the conventional cell."], "values": {"band_gap_eV": 0.81, "gap_type": "indirect", "valence_top_at": "near k = (1, 0.13, 0)", "conduction_bottom_at": "zone-boundary point k = (1, 0, 0)", "least_direct_gap_eV": 0.98, "least_direct_gap_at": "zone-boundary point k = (1, 0, 0)", "band_gap_with_spin_orbit_eV": 0.81}, "structure": {"cell": {"a": 17.068, "b": 4.123, "c": 8.622, "beta": 120.14}, "sites": [["Ba", "2a", 0, 0, 0], ["Sr", "4i", 0.115, 0, 0.6494], ["Al", "4i", 0.3287, 0, 0.6212], ["As", "4i", 0.2243, 0, 0.2807], ["As", "4i", 0.4831, 0, 0.6907]], "relaxed_in": "r²SCAN+rVV10", "starting_structure": "a calculated one from the Alexandria database"}, "ground_state": {"method": "r²SCAN+rVV10", "program": "dft", "energy_above_hull_meV_per_atom": 112, "band_gap_eV": 0.55, "magnetic_order": "none"}, "notes_on_the_results": {"notes": ["At their nearest, the two edges' k-points lie 0.21 Å⁻¹ apart.", "Spin–orbit coupling doesn't change the gap in r²SCAN on this structure, and so is taken not to change HSE06's."]}, "run_times": {"this_property": ["HSE06 single point with band energies (9 atoms, 80 k-points, bands at 5 k-points): 40 s on 16 vCPUs (Intel Xeon).", "r²SCAN single point, 2 runs (9 atoms): 10 s (40 k-points) and 25 s (160 k-points) on 4 vCPUs (Intel Xeon).", "r²SCAN single point with band energies (9 atoms, 96 k-points, bands at 178 k-points): 16 s on 16 vCPUs (Intel Xeon).", "r²SCAN single point with band energies, 2 runs (9 atoms, 96 k-points): 24 s (bands at 32 k-points) and 31 s (bands at 26 k-points) on 4 vCPUs (Intel Xeon).", "r²SCAN+SOC single point with band energies (9 atoms, 64 k-points, with a search for the band edges over many further k-points): 22 s on 16 vCPUs (Intel Xeon).", "Together these used 27 vCPU-minutes.", "Of these, the runs added for a study of the band edges with spin–orbit coupling (methods run: r²SCAN, r²SCAN+SOC) used 16 vCPU-minutes.", "A calculation may also rest on runs that weren't added for it."]}}